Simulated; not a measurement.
{"formula": "NaBrO3", "space_group": "P2_13", "property": "sound speeds, the Debye temperature, and rough estimates of the thermal conductivity", "method": {"name": "Christoffel's equation for sound, starting from the crystal as relaxed in LDA", "program": "dft", "run_in": "LDA", "by_quantity": ["Debye temperature, longitudinal speed of sound, transverse speed of sound: LDA, from the elastic constants"], "in_general": "The elastic constants, from strained cells in the ground state's own method, give the speeds and the Debye temperature. Cahill's model gives the conductivity of a glass, and Slack's formula a rough one for the crystal, with no scattering calculated and the anharmonicity guessed from Poisson's ratio. In our test on 51 measured crystals, with r²SCAN's elastic constants, Slack's was typically off by a factor of 2.6, either way. The ground state's own program gives the stresses. Our own scripts fit the elastic constants to them, and apply the published formulas."}, "structure": {"cell": {"a": 6.492}, "sites": [["Na", "4a", 0.0793, 0.0793, 0.0793], ["Br", "4a", 0.4001, 0.4001, 0.4001], ["O", "12b", 0.0106, 0.2207, 0.4019]], "relaxed_in": "LDA", "starting_structure": "a measured one from the Crystallography Open Database"}, "values": {"longitudinal_sound_speed_of_a_polycrystal_in_km/s": 4.43, "shear_sound_speed_of_a_polycrystal_in_km/s": 2.5, "Debye_mean_of_the_sound_speeds_in_km/s": 2.78, "highest_sound_speed_in_any_direction_in_km/s": 4.6, "lowest_sound_speed_in_any_direction_in_km/s": 2.36, "acoustic_impedance_of_a_polycrystal_in_MRayl": 16.2, "Debye_temperature_from_the_elastic_constants_in_K": 346, "least_lattice_thermal_conductivity_at_300_K_by_Cahill's_model_in_W/(m_K)": 0.84, "lattice_thermal_conductivity_at_300_K_by_Slack's_formula_in_W/(m_K)": 1.7}, "notes_on_the_results": {"notes": ["Sound, from the elastic constants by the DFT code's LDA: in a polycrystal 4.43 km/s lengthwise and 2.50 in shear, from a bulk modulus of 41.3 GPa, a shear modulus of 22.9 GPa and a density of 3.66 g/cm³. Its acoustic impedance is 16.2 MRayl.", "The three waves' speeds in km/s are 4.60, 2.36 and 2.36 along a. Over all directions they range from 2.36 to 4.60.", "Debye temperature: 346 K, from a mean speed of 2.78 km/s, which is over the single crystal's directions and weights the slowest waves most.", "Cahill's model gives 0.84 W/(m K) at 300 K for the conductivity that its lattice would have as a glass, which is roughly the least that it could have.", "Slack's formula gives 1.7 W/(m K) at 300 K, for 20 atoms in the primitive cell and a Grüneisen parameter of 1.58, which is only guessed from Poisson's ratio, 0.27. No scattering of phonons was calculated."]}, "run_times": {"this_calculation": ["LDA relaxation in a fixed cell for the elastic constants, 2 runs (20 atoms, 5×5×5 k-mesh): 30 s (7 steps) and 30 s (6 steps) on 16 vCPUs (AMD EPYC).", "LDA relaxation in a fixed cell for the elastic constants (20 atoms, 5×5×5 k-mesh, 3 steps): 12 s on 4 vCPUs (AMD EPYC).", "Together these used 17 vCPU-minutes."]}}